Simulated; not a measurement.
{"formula": "Be4H7Br", "space_group": "Pmn2_1", "property": "effective masses", "method": {"name": "r²SCAN without spin–orbit coupling or phonons, as the bare bands' conductivity masses, averaged over each edge's carriers at 300 K", "program": "The DFT code and BoltzTraP2 26.3.1", "known_error": "We have no test on bands as narrow as its holes', whose masses depend strongly on the functional, and whose real carriers often hop as small polarons, while in our tests the electrons' masses of 12 semiconductors were 8% off HSE06's."}, "notes": ["A carrier's mass is the harmonic mean over directions.", "The distance to the next band is the least at one k-point, among the states within 0.1 eV of the edge.", "Coordinates of k are in the reciprocal axes of the conventional cell.", "The remaining notes are on the crystal's structure and ground state.", "The gap in r²SCAN is typically 20 to 30% too narrow, by our tests."], "values": {"electron_mass_mₑ": 0.64, "electron_masses_by_direction_mₑ": {"along a": 0.42, "along b": 0.75, "along c": 0.99}, "electron_density_of_states_mass_mₑ": 1.1, "effective_density_of_conduction_states_at_300_K_per_cm3": 2.7e+19, "conduction_bottom_at": "zone-boundary point k = (0.5, 0.5, 0.5)", "distance_to_the_next_conduction_band_eV": 0.0, "hole_mass_mₑ": 3.7, "hole_masses_by_direction_mₑ": {"along b": 1.6, "along a": 7.9, "along c": 16}, "hole_density_of_states_mass_mₑ": 9.2, "effective_density_of_valence_states_at_300_K_per_cm3": 7e+20, "valence_top_at": "near k = (0.33, 0.5, 0.17)", "distance_to_the_next_valence_band_eV": 0.0}, "structure": {"cell": {"a": 11.958, "b": 4.741, "c": 4.32}, "sites": [["Be", "4b", 0.0947, 0.0033, 0], ["Be", "4b", 0.2472, 0.6672, 0.2873], ["H", "2a", 0, 0.8667, 0.8456], ["H", "4b", 0.1464, 0.8043, 0.1999], ["H", "4b", 0.1656, 0.1259, 0.7728], ["H", "4b", 0.2224, 0.5695, 0.596], ["Br", "2a", 0, 0.3029, 0.2754]], "relaxed_in": "r²SCAN", "starting_structure": "a calculated one from the Alexandria database"}, "ground_state": {"method": "r²SCAN", "program": "dft", "energy_above_hull_meV_per_atom": 37, "magnetic_order": "none"}, "notes_on_the_results": {"notes": ["Two bands meet at the conduction bottom, to within 5 meV."]}, "run_times": {"this_property": ["r²SCAN single point with band energies, 6 runs (24 atoms, 40 k-points): from 8 s (bands at 101 k-points) to 21 s (bands at 278 k-points) on 16 vCPUs (Intel Xeon), summing to 87 s.", "r²SCAN single point with band energies (24 atoms, 40 k-points, bands at 1 k-point): 18 s on 4 vCPUs (Intel Xeon).", "BoltzTraP2, band interpolation and Boltzmann transport (24 atoms, 6 bands, 644 irreducible k-points): 17 s on 4 vCPUs (Intel Xeon).", "Together these used 26 vCPU-minutes."]}}